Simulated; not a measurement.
{"formula": "Pt4GaBi5", "space_group": "C2/m", "property": "relaxed structure and formation energy", "method": {"name": "r²SCAN", "program": "dft", "known_error": "On compounds other than oxides and halides in our tests, it missed measured formation enthalpies by 0.06 eV per atom and volumes by 1.6% on average. Its competing phases and elements may have used any of our builds. Put on one zero, their energies agreed within 0.13 meV per atom in nine of ten, but about one magnetic run in fifty ended in another state."}, "notes": ["A learned potential took the relaxation's first steps, and DFT finished it. No distortion of lower symmetry was looked for, except any that an order of spins or orbitals brings, so the crystal may be unstable against one.", "The hull is built from a list of measured and predicted phases of these elements, in the same method. Most of those were relaxed by a learned potential and then loosely by DFT, which in a few left the potential's cell as it was.", "In our tests the cohesive energies of 22 transition metals missed by 0.4 eV per atom on average, and a compound carries its elements' errors in proportion.", "Without spin–orbit coupling, which lowers free atoms of Tl, Pb, Bi and Po, the cohesive energy is too high.", "The states at the Fermi level are averaged over about 0.1 eV.", "A label such as Pt1 counts that element's sites, in the structure's order.", "The formation energy is relative to fcc Pt, α-Ga and rhombohedral Bi.", "Our list of phases has no other structure of this formula, so none was compared."], "values": {"formation_energy_eV_per_atom": -0.247, "energy_above_hull_meV_per_atom": 119, "cohesive_energy_eV_per_atom": 3.94, "band_gap_eV": 0.0, "states_at_fermi_level_per_eV_per_atom": 0.42, "unenhanced_sommerfeld_coefficient_mJ_per_K2_per_mol_of_atoms": 0.99, "density_g_per_cm3": 12.81, "volume_Å3_per_atom": 24.56, "magnetic_order": "none", "formation_energy_with_spin_orbit_eV_per_atom": -0.165, "band_gap_with_spin_orbit_eV": 0.0, "states_at_fermi_level_with_spin_orbit_per_eV_per_atom": 0.45, "dimensions_of_bonding": 3, "is_polar": false, "nearest_neighbours_Å": {"Pt–Ga": 2.54, "Pt–Bi": 2.78}, "neighbours": {"Pt1": "1 Ga at 2.56 Å, 5 Bi (2 at 2.81, 2 at 2.84 and 1 at 2.86 Å) and 2 Pt at 2.94 Å", "Pt2": "2 Ga at 2.54 Å, 5 Bi at 2.78 to 3.26 Å and 3 Pt (2 at 2.94 and 1 at 3.05 Å)", "Ga": "6 Pt (4 at 2.54 and 2 at 2.56 Å) and 4 Bi at 3.32 Å", "Bi1": "4 Pt at 2.97 Å [square, angles 87 to 93°]", "Bi2": "4 Pt (2 at 2.81, 1 at 2.86 and 1 at 2.90 Å)", "Bi3": "4 Pt (1 at 2.78, 2 at 2.84 and 1 at 3.26 Å) and 2 Ga at 3.32 Å"}, "shortest_distances_of_other_pairs_Å": {"Bi–Bi": 3.45}, "lowest_mixture_of_other_formulas": [{"formula": "PtBi2", "space_group": "Pnnm", "share_of_atoms": 0.75, "formation_energy_eV_per_atom": -0.278, "structure_is_from": "Alexandria"}, {"formula": "Pt3Ga2", "space_group": "P6_3/mmc", "share_of_atoms": 0.25, "formation_energy_eV_per_atom": -0.632, "structure_is_by_analogy": true}], "energy_above_that_mixture_meV_per_atom": 119}, "structure": {"cell": {"a": 19.209, "b": 4.075, "c": 7.076, "beta": 117.52}, "sites": [["Pt", "4i", 0.1453, 0, 0.2768], ["Pt", "4i", 0.4703, 0, 0.7598], ["Ga", "2a", 0, 0, 0], ["Bi", "2c", 0, 0, 0.5], ["Bi", "4i", 0.3109, 0, 0.4159], ["Bi", "4i", 0.3665, 0, 1.0162]], "relaxed_in": "r²SCAN", "before_relaxation": {"source": "a calculated one from the Alexandria database", "space_group": "C2/m", "cell": {"a": 17.996, "b": 4.21, "c": 7.078, "beta": 112.26}, "sites": [["Pt", "4i", 0.1401, 0, 0.2976], ["Pt", "4i", 0.4815, 0, 0.7742], ["Ga", "2a", 0, 0, 0], ["Bi", "2c", 0, 0, 0.5], ["Bi", "4i", 0.3134, 0, 0.4148], ["Bi", "4i", 0.3536, 0, 0.9749]]}}, "notes_on_the_results": {"notes": ["The values with spin–orbit coupling rest on a further run, with no atom moved. All the others leave it out. In our tests on four compounds of Pb, formation energies lay 0.12 eV per atom below measured enthalpies on average without the coupling, and 0.03 below with it. The coupling's change in the states at the Fermi level is only rough, above all near a band's edge, since its tetrahedra aren't corrected for the bands' curvature.", "No lower state came from starting with parallel spins."]}, "run_times": {"relaxation_and_ground_state": ["The learned potential PET-MAD, first guess at the structure, which DFT may not use (10 atoms): 11 s on 4 vCPUs (Intel Xeon).", "r²SCAN single point, 2 runs (10 atoms): 10 s (135 k-points, light settings) and 13 s (48 k-points, spin-polarised) on 4 vCPUs.", "r²SCAN single point, 3 runs (10 atoms): from 5 s to 10 s (both of those: 135 k-points, spin-polarised, light settings) on 16 vCPUs (AMD EPYC), summing to 22 s.", "r²SCAN relaxation, 2 runs (10 atoms, 200 k-points): 13 s (4 steps) and 18 s (9 steps) on 16 vCPUs (AMD EPYC).", "r²SCAN single point with band energies (10 atoms, 200 k-points, bands at 254 k-points): 10 s on 16 vCPUs (AMD EPYC).", "r²SCAN single point with density of states (10 atoms, 80 k-points, 640-point k-mesh for the density of states): 14 s on 16 vCPUs (AMD EPYC).", "r²SCAN+SOC single point with density of states (10 atoms, 80 k-points, 640-point k-mesh for the density of states): 71 s on 16 vCPUs (AMD EPYC).", "Together these used 42 vCPU-minutes."]}}